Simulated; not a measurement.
{"what": "The passage of one Ne atom from the gas through monolayer 1H-WSe₂ with no defect.", "series": ["Gases through monolayer 1H-WSe₂ with no defect (the gas changes)", "Ne through openings in monolayer 1H-WSe₂ (the opening changes)", "Ne through sheets with no defect (the sheet changes)"], "method": "Plane-wave PAW DFT in VASP 6.6.1, with Gaussian smearing of 0.01 eV, and a correction of the energy for the cell's dipole. Structures, and every value that names no other method, are from r²SCAN+rVV10 on Γ alone, at its own lattice constant. Structures, paths and vibrations are on quicker settings (450 eV, coarser grids and softer datasets), and the values under energies are single points at 500 eV. At each minimum and top the next lower total moment was tried too. So was the next higher, if the free guest and the empty sheet have that much, if moments were opposed, or if the gap for turning a spin was under 1.2 eV. Where a low-lying state had two or more unpaired electrons on separate atoms, one start with those opposed was tried as well. The values of HSE06+D3(BJ), rev-vdW-DF2, RPBE+D3(0) are single points at those structures, from r²SCAN+rVV10's lowest spin state and any of another total within 0.4 eV, and not their own minima or saddles. D3 is added by the library dftd3, with no three-body term. Each value under energies includes the change that r²SCAN+rVV10 gave on a shifted 2×2 k-mesh. The periodic cell is neutral, with one guest, and the sheet free-standing, with no substrate or field. Spin is collinear, with no spin–orbit coupling. Energies are static, with no zero-point or thermal terms, except where they say so.", "search": "The learned potential PET-MAD-S 1.6 proposed the structures. It relaxed the gas from 36 random places and turns within the sheet, each at a fixed height and within 2.1 Å of the cell's middle, and from ten above it. From 5 of the lowest of those in which the gas and the sheet stayed whole, it pulled the gas out to both sides, which gave 5 whole ways through. r²SCAN+rVV10 followed the lowest 2 unlike ones from end to end, by our own optimiser: each image was relaxed across the path, with a spring to its proposed place, and the saddles of any highest humps were then converged with no spring. A saddle's order was tested only in the gas's own vibrations. Minima were relaxed in r²SCAN+rVV10 with every atom free and the cell fixed. No way was tried on which the gas comes out in pieces or changes atoms with the sheet, and reactions weren't searched for, so a lower route or minimum may exist.", "lab_check": "This kind missed four of its five marks against measurements, in r²SCAN+rVV10, one of them only for want of two rates. The barriers out of bilayer silica's cage for Ar, Kr and Xe are 1% under, 11% over and 22% over those that we infer from release temperatures on Ru (Zhong et al., Adv. Funct. Mater. 29, 1806583), so their rise from Ar to Xe is 57% too steep. Ten wells on graphene are 19% deeper in all than values scaled from graphite's, and neon's twice as deep. Three wells' heights are within 4%. Of twelve measured limits on rates through perfect sheets, ten are met, and for two we have no rate. We found no measured barrier for a known vacancy, boundary or hole, so those are unchecked.", "known_errors": "The search can miss a lower path or minimum. Eight random cases were searched again, harder and from another seed: seven gave the same within 2 meV, and one a top 16% higher. In cells 1.8 times as large, three cases on graphene and h-BN had tops and wells within 7%. The other functionals are at the main one's lattice constant, so part of their spread is strain. In graphene and h-BN, RPBE gains about 0.8 eV for each Å by which the sheet's bonds lengthen in all, which can be most of a low barrier, and rev-vdW-DF2 a third of that. On the chalcogenides that turns the relaxations' noise into up to 0.01 eV, or all of helium's well. ", "definitions": "Energies count from the free, relaxed gas and the empty sheet, unless they say otherwise. The path runs from above the sheet to below it. A height is that of the gas's centre of mass over the sheet's middle plane, as that lies about the opening. A well is a minimum in which the gas is whole, and none of its atoms lies within 1.2 times their covalent radii's sum of one of the sheet's. A minimum that fails that test counts as bonded, but for a noble gas's. The energy that is simply called the well's is that of the lowest before the path's first hump, or where the faces are alike, of any deeper one after its last, whose mirror image would come first. One within the opening is any between the first and last humps, and can lie outside the sheet. The contacts are the shortest, and the tightest for the atoms' covalent radii, and needn't be whole shells. An element's widening is the mean move, away from the gas and within the sheet's plane, of its atom that is nearest to the gas and any up to 0.3 Å further.", "empty_sheet": {"cell": "W27Se54", "lattice_constant_A": 3.304, "faces_are_alike": true, "widest_straight_channel_radius_to_the_nuclei_A": 1.91, "cell_moment_muB": 0, "gap_between_the_cells_levels_at_Γ_eV": {"r²SCAN+rVV10": 1.68, "HSE06+D3(BJ)": 2.03}}, "free_gas": {"moment_muB": 0}, "energies": {"top_over_the_free_gas_eV": {"r²SCAN+rVV10": 7.58, "HSE06+D3(BJ)": 7.95, "rev-vdW-DF2": 7.48, "RPBE+D3(0)": 7.96}, "well_over_the_free_gas_eV": {"r²SCAN+rVV10": -0.053, "HSE06+D3(BJ)": -0.032, "rev-vdW-DF2": -0.049, "RPBE+D3(0)": -0.06}, "well_within_the_opening_over_the_free_gas_eV": {"r²SCAN+rVV10": 7.29, "HSE06+D3(BJ)": 7.78, "rev-vdW-DF2": 7.25, "RPBE+D3(0)": 7.73}, "top_over_the_well_eV": {"r²SCAN+rVV10": 7.63, "HSE06+D3(BJ)": 7.98, "rev-vdW-DF2": 7.53, "RPBE+D3(0)": 8.02}, "top_over_the_well_within_the_opening_eV": {"r²SCAN+rVV10": 0.283, "HSE06+D3(BJ)": 0.167, "rev-vdW-DF2": 0.23, "RPBE+D3(0)": 0.228}}, "agreement": {"top_over_the_free_gas": "The 4 functionals span 0.48 eV (6% of r²SCAN+rVV10's value), and agree on the sign.", "well_over_the_free_gas": "The 4 functionals span 0.028 eV (53% of r²SCAN+rVV10's value), and agree on the sign."}, "the_gas's_vibrations_per_cm": {"about": "Harmonic, with the sheet held still, and negative where imaginary. Those under about 100 are within the noise.", "at_the_top": [422, 429], "along_the_path": -40}, "what_zero_point_energy_would_add_to_the_top_eV": 0.053, "rates": {"about": "Passages a second through one opening, from the gas at 1 bar, by harmonic transition-state theory with no tunnelling: the prefactor times exp(−top/kT). The prefactor has the ideal gas's free energy, and its vibrations and zero-point energy, free and at the top, with the sheet held still and soft or imaginary modes taken as at least 50 cm⁻¹. It counts one saddle, however many alike there are, and assumes that the opening is empty, so it's rough, by a factor of ten or more. A method whose rate would exceed that at which the gas arrives at the channel is left out.", "at_25_C": {"the_gas's_entropy_J_per_mol_K": 146, "log10_of_arrivals_per_s": 8.6, "log10_of_the_prefactor_per_s": 5.5, "log10_of_the_rate_per_s": {"r²SCAN+rVV10": -122.7, "HSE06+D3(BJ)": -128.9, "rev-vdW-DF2": -121.0, "RPBE+D3(0)": -129.1}, "spread_in_decades": 8.1}, "at_400_C": {"the_gas's_entropy_J_per_mol_K": 163, "log10_of_arrivals_per_s": 8.4, "log10_of_the_prefactor_per_s": 5.8, "log10_of_the_rate_per_s": {"r²SCAN+rVV10": -51.0, "HSE06+D3(BJ)": -53.8, "rev-vdW-DF2": -50.2, "RPBE+D3(0)": -53.8}, "spread_in_decades": 3.6}}, "well_before_the_top": {"height_A": 4.66, "closest_contacts_A": ["Ne to Se 3.54", "Ne to Se 3.55", "Ne to Se 3.57"], "bader_charge_e": -0.01, "largest_move_of_a_sheet_atom_A": 0.0, "cell_moment_muB": 0, "gap_between_the_cells_levels_at_Γ_eV": {"r²SCAN+rVV10": 1.68, "HSE06+D3(BJ)": 2.03}}, "well_within_the_opening": {"height_A": 0.0, "closest_contacts_A": ["Ne to W 2.20", "Ne to W 2.20", "Ne to W 2.20"], "bader_charge_e": -0.13, "widening_A": {"W": 0.29}, "largest_move_of_a_sheet_atom_A": 0.29, "cell_moment_muB": 0, "gap_between_the_cells_levels_at_Γ_eV": {"r²SCAN+rVV10": 0.91, "HSE06+D3(BJ)": 1.2}}, "top_of_the_path": {"height_A": -0.8, "closest_contacts_A": ["Ne to W 2.29", "Ne to W 2.29", "Ne to W 2.29"], "bader_charge_e": -0.15, "widening_A": {"W": 0.24}, "largest_move_of_a_sheet_atom_A": 0.35, "cell_moment_muB": 0, "gap_between_the_cells_levels_at_Γ_eV": {"r²SCAN+rVV10": 0.98, "HSE06+D3(BJ)": 1.31}, "energy_of_deforming_the_sheet_alone_eV": 2.4}, "path": {"about": "In r²SCAN+rVV10 on the quicker settings and the coarser mesh, with the smearing's entropy. Here energies count from the first image, in which the gas is already near the sheet, at about -0.05 eV from the free gas. The images include the saddles that were climbed. The others are only roughly relaxed, on springs, and can lie a few per cent over those. Of two humps that mirror each other only one was climbed. ", "images_height_A": [4.66, 4.11, 3.57, 3.06, 2.55, 2.01, 1.48, 0.96, 0.46, 0.0, -0.46, -0.8, -1.49, -2.01, -2.55, -3.07, -3.58, -4.12, -4.66], "images_eV": [0.0, 0.05, 0.35, 1.18, 2.65, 4.61, 6.52, 7.49, 7.4, 7.21, 7.41, 7.54, 6.51, 4.59, 2.64, 1.17, 0.35, 0.05, 0.0], "saddles": [{"height_A": -0.8, "eV": 7.54}], "other_paths_tops_eV": [7.54]}, "structures": {"about": "Cartesian positions in Å, from r²SCAN+rVV10, of the guest and then of 24 of the sheet's atoms about its way.", "cell": [[14.869, 8.585, 0.0], [-14.869, 8.585, 0.0], [0.0, 0.0, 17.0]], "empty": ["W 3.30 1.91 0.00", "Se -3.30 3.82 1.66", "Se -3.30 3.82 -1.66", "W 0.00 1.91 0.00", "Se 1.65 0.95 1.66", "Se 1.65 0.95 -1.66", "W -1.65 4.77 0.00", "Se 0.00 3.82 1.66", "Se 0.00 3.82 -1.66", "W 1.65 4.77 0.00", "Se 3.30 3.82 1.66", "W 0.00 -3.82 0.00", "W -1.65 -0.95 0.00", "Se 0.00 -1.91 1.66", "Se 0.00 -1.91 -1.66", "W 1.65 -0.95 0.00", "Se 3.30 -1.91 1.66", "Se 3.30 -1.91 -1.66", "Se -3.30 -1.91 1.66", "Se -3.30 -1.91 -1.66", "Se -4.96 0.95 -1.66", "W -3.30 1.91 0.00", "Se -1.65 0.95 1.66", "Se -1.65 0.95 -1.66"], "well_before_the_top": ["Ne 0.02 0.03 4.66", "W 3.30 1.91 0.00", "Se -3.30 3.82 1.66", "Se -3.30 3.82 -1.66", "W 0.00 1.91 0.00", "Se 1.65 0.95 1.66", "Se 1.65 0.95 -1.66", "W -1.65 4.77 0.00", "Se 0.00 3.82 1.66", "Se 0.00 3.81 -1.66", "W 1.65 4.77 0.00", "Se 3.30 3.82 1.66", "W 0.00 -3.81 0.00", "W -1.65 -0.95 0.00", "Se 0.00 -1.91 1.66", "Se 0.00 -1.91 -1.66", "W 1.65 -0.95 0.00", "Se 3.30 -1.91 1.66", "Se 3.30 -1.91 -1.66", "Se -3.30 -1.91 1.66", "Se -3.30 -1.91 -1.66", "Se -4.96 0.95 -1.66", "W -3.30 1.91 0.00", "Se -1.65 0.95 1.66", "Se -1.65 0.95 -1.66"], "well_within_the_opening": ["Ne 0.00 0.00 0.00", "W 3.37 1.94 0.00", "Se -3.31 3.84 1.66", "Se -3.31 3.84 -1.66", "W 0.00 2.20 0.00", "Se 1.73 1.00 1.64", "Se 1.73 1.00 -1.65", "W -1.64 4.82 0.00", "Se 0.00 3.95 1.73", "Se 0.00 3.95 -1.73", "W 1.64 4.82 0.00", "Se 3.31 3.84 1.66", "W 0.00 -3.89 0.00", "W -1.90 -1.10 0.00", "Se 0.00 -2.00 1.64", "Se 0.00 -2.00 -1.65", "W 1.90 -1.10 0.00", "Se 3.42 -1.98 1.73", "Se 3.42 -1.98 -1.73", "Se -3.42 -1.98 1.73", "Se -3.42 -1.98 -1.73", "Se -4.98 0.94 -1.66", "W -3.37 1.94 0.00", "Se -1.73 1.00 1.64", "Se -1.73 1.00 -1.65"], "top_of_the_path": ["Ne 0.00 0.00 -0.95", "W 3.40 1.96 -0.03", "Se -3.29 3.82 1.67", "Se -3.35 3.89 -1.66", "W 0.00 2.15 -0.14", "Se 1.64 0.95 1.45", "Se 1.92 1.11 -1.81", "W -1.64 4.81 -0.01", "Se 0.00 3.85 1.65", "Se 0.00 4.00 -1.78", "W 1.64 4.81 -0.01", "Se 3.29 3.82 1.67", "W 0.00 -3.93 -0.03", "W -1.86 -1.08 -0.14", "Se 0.00 -1.89 1.45", "Se 0.00 -2.22 -1.81", "W 1.86 -1.08 -0.14", "Se 3.34 -1.93 1.65", "Se 3.46 -2.00 -1.78", "Se -3.34 -1.93 1.65", "Se -3.46 -2.00 -1.78", "Se -5.05 0.96 -1.66", "W -3.40 1.97 -0.03", "Se -1.64 0.95 1.45", "Se -1.92 1.11 -1.81"]}, "run_times": ["r²SCAN+rVV10 relaxations of the perfect sheet's unit in VASP, at eight lattice constants (3 atoms): 619 s on 32 vCPUs (AMD EPYC).", "r²SCAN+rVV10 relaxation in VASP, with any trials of other spin states, 5 runs (81 to 82 atoms): 290 to 1,919 s each on 32 vCPUs (AMD EPYC, Intel Xeon).", "a search for resting places and paths, by the learned potential PET-MAD-S 1.6 (82 atoms): 477 s on 8 vCPUs (AMD EPYC).", "r²SCAN+rVV10 relaxation of one image across its path, in VASP, 38 runs (82 atoms): 436 to 2,636 s each on 16 vCPUs (AMD EPYC, Intel Xeon).", "r²SCAN+rVV10 search for a saddle in VASP, with the guest's vibrations and any trials of other spin states there, 2 runs (82 atoms): 2,304 to 3,241 s each on 32 vCPUs (AMD EPYC, Intel Xeon).", "single points in VASP, with any trials of other spin states, by r²SCAN+rVV10, rev-vdW-DF2, RPBE+D3(0), 4 runs (81 to 82 atoms): 3,716 to 10,495 s each on 16 vCPUs (AMD EPYC, Intel Xeon).", "single points in VASP, with any trials of other spin states, by r²SCAN+rVV10, HSE06+D3(BJ), 4 runs (81 to 82 atoms): 2,302 to 5,489 s each on 32 vCPUs (AMD EPYC).", "single points in VASP, with any trials of other spin states, by r²SCAN+rVV10 (81 atoms): 933 s on 16 vCPUs (AMD EPYC).", "single points in VASP, with any trials of other spin states, by r²SCAN+rVV10, rev-vdW-DF2, RPBE+D3(0) (1 atoms): 363 s on 8 vCPUs (AMD EPYC).", "single points in VASP, with any trials of other spin states, by r²SCAN+rVV10, HSE06+D3(BJ) (1 atoms): 246 s on 8 vCPUs (AMD EPYC).", "single points in VASP, with any trials of other spin states, by r²SCAN+rVV10 (1 atoms): 58 s on 8 vCPUs (AMD EPYC)."]}